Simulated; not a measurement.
{"formula": "Ag3ZnF8", "space_group": "Cm", "property": "piezoelectric response", "method": {"name": "r²SCAN, from the Berry phases and stresses of strained cells, the Born charges and the vibrations at Γ, at 0 K, with those charges from Berry phases, and with the electronic permittivity in HSE06, in its magnetic order and averaged over that order's domains", "program": "dft", "known_error": "In our tests of r²SCAN on three crystals like wurtzite, d₃₃ was 2 to 20% from the measured one, and a soft crystal's coefficients, or those whose electrons' and atoms' parts largely cancel, can be much further off; none of those tests was on a magnet."}, "notes": ["Perturbation theory here doesn't take r²SCAN with spin, so the electronic permittivity, on which k² and g rest in part, is HSE06's. In our tests HSE06's electronic permittivity was 5% below the measured one in MnO, and 7 to 25% below PBEsol+U's in four oxides.", "The coefficients are the independent ones of one structural domain, in Voigt's notation, with x along a and y in the plane of a and b. e is for a held strain, and d for a free crystal. Both change sign in the inverted crystal.", "The remaining notes are on the crystal's structure and ground state.", "r²SCAN can choose the wrong magnetic order, or give one to a crystal that really has none."], "caution": "Some of these results are doubtful; see the notes after them.", "structure": {"cell": {"a": 14.073, "b": 4.165, "c": 7.075, "beta": 108.55}, "sites": [["Ag", "2a", 0, 0, 0], ["Ag", "2a", 0.1055, 0, 0.6001], ["Ag", "2a", 0.3161, 0, 0.0484], ["Zn", "2a", 0.4061, 0, 0.6266], ["F", "2a", 0.0684, 0, 0.3017], ["F", "2a", 0.141, 0, 0.8987], ["F", "2a", 0.2915, 0, 0.7294], ["F", "2a", 0.3327, 0, 0.3495], ["F", "2a", 0.4874, 0, 0.9628], ["F", "2a", 0.5428, 0, 0.5944], ["F", "2a", 0.8284, 0, 0.0483], ["F", "2a", 0.9277, 0, 0.6814]], "relaxed_in": "r²SCAN", "starting_structure": "a calculated one from the Alexandria database"}, "values": {"largest_longitudinal_e_C_per_m2": null, "largest_longitudinal_d_pC_per_N": null, "largest_shear_d_pC_per_N": null, "size_of_hydrostatic_d_pC_per_N": null, "largest_longitudinal_g_mV_m_per_N": null, "largest_thickness_coupling_k2_percent": null, "largest_shear_thickness_coupling_k2_percent": null, "largest_clamped_film_e31f_C_per_m2": null, "largest_harvesting_figure_GPa": null, "e_C_per_m2": null, "d_pC_per_N": null}, "ground_state": {"method": "r²SCAN", "program": "dft", "energy_above_hull_meV_per_atom": 94, "magnetic_order": "antiferromagnetic"}, "notes_on_the_results": {"notes": ["The numbers that follow are only as calculated, and are too unsure to count as results. With the atoms free, the lowest eigenvalue of the elastic constants, which counts a shear's constant twice, is 0.4 GPa. That rests on the vibration at 40 cm⁻¹, a small error in which would change it greatly, so the calculation can't tell whether the crystal is mechanically stable.", "Piezoelectric stress coefficients, with x along a and y in the plane of a and b: e₁₁ = −0.25, e₁₂ = −0.41, e₁₃ = −0.46, e₁₅ = −0.03, e₂₄ = 0.07, e₂₆ = −0.09, e₃₁ = −0.22, e₃₂ = 0.39, e₃₃ = −0.24 and e₃₅ = −0.02 C/m².", "Elastic constants, with the atoms free and no field: C₁₁ = 52.4, C₁₂ = 24.2, C₁₃ = 35.3, C₂₂ = 123, C₂₃ = 51.0, C₃₃ = 106, C₄₄ = 10.6, C₅₅ = 6.7, C₆₆ = 1.8, C₁₅ = −2.6, C₂₅ = −4.2, C₃₅ = −5.1 and C₄₆ = −4.1 GPa.", "The longitudinal e is largest in size along (x, y, z) = (0.65, 0.00, 0.76), at −0.45 C/m². Of that, +0.04 comes from the electrons with the atoms held, and −0.49 from the atoms' shifts.", "A plate's most nearly longitudinal thickness vibration has a coupling k² of up to 6.0%, with the plate's normal along (x, y, z) = (0.82, 0.00, 0.57). Along it, the static permittivity with the cell held is 6.5, and the stiffness against stretching is 50 GPa. A shear thickness vibration's k² is too unsure to count as a result, since a small error in the forces would change it by more than a quarter.", "In a film that its substrate holds in the plane, the transverse coefficient e₃₁,f, which is the charge on its faces for a stretch in the plane, is up to 0.55 C/m² in size, with the film's normal along (x, y, z) = (−0.39, 0.00, 0.92). With that normal, e₃₁,f is +0.55 C/m² for a stretch along (x, y, z) = (0.00, 1.00, 0.00), against −0.06 for one across that. Of the +0.55, −0.01 comes from the electrons with the atoms held, and +0.56 from the atoms' shifts, to which the vibration at 89 cm⁻¹ (46% F, 29% Ag and 25% Zn, by kinetic energy) gives +0.34. The harvesting figure e₃₁,f²/ε is up to 3.9 GPa, with the normal along (x, y, z) = (−0.50, 0.00, 0.86), where the film's relative permittivity is 8.6.", "The strain coefficients d are too unsure to count one by one, since together they would change by more than a quarter with C₁₁, C₂₂, … C₆₆ each 1 GPa stiffer and the vibrations stiffer by their likely error. Most of that change comes from the elastic constants. So stiffened, the largest longitudinal d would be 8.4 pC/N, a plate's largest voltage coefficient g would be 132 mV m/N and the largest shear coefficient would be 13.3 pC/N. The hydrostatic coefficient, which is the polarisation that an equal pressure on all sides gives, is less sensitive, and is 7.7 pC/N in size.", "Those oversensitive figures came out as follows: the shear k² 17.8%, the largest longitudinal d 118.3 pC/N, a plate's largest g 1496.7 mV m/N and the largest shear coefficient 303.9 pC/N.", "A comparison in PBEsol, with a U of 5 eV on Ag, on the crystal relaxed again, gave no result. With the atoms free, the lowest eigenvalue of the elastic constants, which counts a shear's constant twice, is 0.4 GPa. That rests on the vibration at 39 cm⁻¹, a small error in which would change it greatly, so the calculation can't tell whether the crystal is mechanically stable. That relaxation, and any run in PBEsol with phonons or Berry phases, count in this record's times, but not in its values.", "The remaining notes are on the crystal's structure and ground state.", "Without a U, the gap in r²SCAN of a compound with moments on an open d shell can be several times too narrow."]}, "run_times": {"this_property": ["r²SCAN finite-difference Γ-point phonons with their ground state (24 atoms, 100 k-points, spin-polarised): 25 min on 16 vCPUs (AMD EPYC).", "r²SCAN single point with Berry-phase polarisation, 86 runs (24 atoms, spin-polarised): from 44 s (5×5×5 k-mesh) to 2.9 min (6×6×6 k-mesh) on 16 vCPUs, summing to 2.5 h.", "HSE06 single point (24 atoms, 3×3×3 k-mesh, spin-polarised): 2.5 min on 16 vCPUs (Intel Xeon).", "HSE06 DFPT permittivity and Born charges with their ground state (24 atoms, 3×3×3 k-mesh, further k-points of its own for the field's response, spin-polarised): 43 min on 32 vCPUs (Intel Xeon).", "PBEsol+U single point, 3 runs (24 atoms, spin-polarised): from 13 s (3×3×3 k-mesh) to 58 s (100 k-points) on 16 vCPUs (Intel Xeon), summing to 86 s.", "PBEsol+U single point, 2 runs (24 atoms, 18 k-points, spin-polarised, light settings): 16 to 18 s each on 4 vCPUs (Intel Xeon).", "PBEsol+U search for the lowest filling of the orbitals, 2 runs (24 atoms, 8 k-points, spin-polarised, light settings): 13 to 45 s each on 4 vCPUs (Intel Xeon).", "PBEsol+U relaxation (24 atoms, 3×3×3 k-mesh, spin-polarised, 8 steps): 32 s on 16 vCPUs (Intel Xeon).", "PBEsol+U single point with band energies, 3 runs (24 atoms, 100 k-points, spin-polarised): from 29 s (bands at 30 k-points) to 2.1 min (bands at 126 k-points) on 16 vCPUs, summing to 4.3 min.", "PBEsol+U DFPT Γ-point phonons, permittivity and Born charges with their ground state (24 atoms, 64 k-points, further k-points of its own for the field's response, spin-polarised): 7.2 min on 16 vCPUs (AMD EPYC).", "PBEsol+U single point with Berry-phase polarisation, 13 runs (24 atoms, 80 k-points, spin-polarised): 14 to 60 s each on 16 vCPUs, summing to 8.6 min.", "Together these used 77 vCPU-hours."]}}